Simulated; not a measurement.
{"material": "amorphous Sn₆₃In₃₇ oxide", "family": "amorphous oxide semiconductors", "design": {"base": "In", "second": "Sn", "second_percent": 63, "third": null, "third_percent": 0, "fourth": null, "fourth_percent": 0}, "nominal_atomic_percent": {"In": 13.14, "O": 64.48, "Sn": 22.38}, "method": "One cell of this glass, which learned potentials quenched from the melt and DFT then relaxed. One cell's values scatter about the glass's. Springs kept the hot anions from pairing. So fast a quench leaves more disorder than a real glass has, and the composition may really crystallise or unmix. VASP then calculated the cells in r²SCAN+rVV10 at one k-point, without spin. A cell counts as relaxed if no force is over 0.15 eV/Å. A learned potential proposes how the ions follow a strain or a field, and directions in which it slides are pinned. That can leave one cell's modulus a fifth too high. The moduli are Voigt's averages, an upper bound. Neighbours are counted within 1.32 times the cation's usual distance to its three nearest anions, and their means are over the cations. The mean bond length averages each kind of bond's median. The formation energy is from the elements' crystals and molecules, whose runs had their own cutoff and k-meshes, with no correction. The electrons' responses are plain r²SCAN's. ε∞ is from our DFT code, by perturbation theory on a 3×3×3 mesh, with the cells as VASP had relaxed them. The ions' part of κ is VASP's, with Born charges from a finite field at one k-point. The spectrum is VASP's, of independent electrons on a 3×3×3 mesh, with the empty bands raised by HSE06's shift. Tauc's line is fitted where α is 30,000 to 200,000 per cm, and no gap is given where it ends well below the cells' lowest transitions. The index is at 633 nm, from our DFT code's ε∞, with that spectrum's dispersion.", "check_against_measurements": {"summary": "Against measurements on dense films and bulk glasses of oxides and oxynitrides, this method's mean error, and its root-mean-square error in a change, were: density 1% low and 5% (45 cases); Young's modulus 18% low and 21% (29 cases); index 1% high and 3% (34 cases); dielectric constant κ 3% low and 37% (76 cases); Tauc gap 13% low and 23% (31 cases, and 1 with no value). Over amorphous materials of all sorts, they were 1% high and 2% for 50 bond lengths, and 1% high and 13% for 53 coordination numbers. No formation energy or thermal conductivity was compared. Those cases had ε∞ from VASP's finite field at one k-point, so the index and κ with our DFT code's ε∞ haven't been compared with measurements.", "properties": {"density": {"bar": "met", "least_change_taken_as_resolved": "12%"}, "Young's modulus": {"bar": "missed, with an error in a change of 21% (23% among films), against a bar of 11% and 64% for predicting no change", "least_change_taken_as_resolved": "26%"}, "refractive index": {"bar": "missed, with an error in a change of 4.1% among films, against a bar of 3.5% and 19% for predicting no change", "least_change_taken_as_resolved": "7%"}, "dielectric constant κ": {"bar": "missed, with an error in a change of 37% (45% among films), against a bar of 15% and 90% for predicting no change", "least_change_taken_as_resolved": "57%"}, "mean bond length": {"bar": "missed, with an error in a change of 2.7% among films, against a bar of 2% and 22% for predicting no change", "least_change_taken_as_resolved": "4%"}, "mean coordination number": {"bar": "missed, with an error in a change of 13% (15% among films), against a bar of 10% and 69% for predicting no change", "least_change_taken_as_resolved": "17%"}}}, "atoms_in_the_cell": {"In": 12, "O": 62, "Sn": 22}, "density_g_per_cm3": 6.662, "youngs_modulus_gpa": 130.865, "mean_coordination": 5.882, "mean_bond_length_angstrom": 2.093, "formation_energy_ev_per_atom": -1.786, "static_dielectric_constant": 16.17, "refractive_index": 2.135, "bulk_modulus_gpa": 112.537, "shear_modulus_gpa": 50.094, "electronic_dielectric_constant": 4.315, "hse06_gap_between_levels_at_gamma_ev": 2.141, "failures": [], "structure_from_the_learned_potential": {"cubic_cell_side_angstrom": 10.766, "positions_angstrom": {"In": [[3.473, 10.45, 9.562], [7.354, 0.516, 10.71], [4.282, 1.75, 1.542], [8.448, 0.228, 5.071], [1.915, 6.57, 4.5], [7.076, 5.327, 6.228], [8.981, 8.05, 7.394], [6.7, 7.297, 9.464], [9.982, 1.566, 1.932], [9.518, 4.937, 8.965], [6.697, 8.269, 4.82], [9.778, 4.182, 4.862]], "O": [[5.399, 4.058, 5.956], [9.689, 5.575, 3.212], [7.305, 9.733, 1.295], [8.333, 9.215, 3.851], [2.355, 10.68, 4.846], [2.795, 3.057, 2.756], [3.328, 6.51, 0.473], [5.336, 2.739, 3.162], [10.453, 5.217, 0.362], [8.36, 1.388, 3.363], [5.621, 6.862, 5.914], [2.895, 8.747, 8.371], [4.98, 4.528, 0.08], [6.798, 5.015, 2.102], [0.628, 8.176, 10.508], [2.283, 6.124, 8.103], [8.338, 6.915, 5.292], [0.283, 7.961, 4.724], [10.553, 10.764, 5.111], [9.451, 0.202, 0.417], [2.409, 8.518, 3.121], [2.847, 4.938, 5.44], [3.184, 3.523, 8.147], [7.766, 9.519, 6.494], [2.265, 4.183, 10.684], [4.929, 6.233, 8.604], [3.119, 8.0, 5.592], [7.762, 5.443, 10.345], [4.158, 5.656, 3.261], [0.282, 3.22, 3.391], [0.042, 9.307, 7.565], [10.674, 8.75, 2.185], [8.722, 4.068, 7.022], [5.832, 7.503, 0.575], [7.772, 3.946, 4.596], [5.34, 9.773, 5.56], [0.476, 3.668, 8.493], [5.244, 8.275, 3.165], [0.955, 0.666, 2.764], [3.141, 1.521, 10.594], [4.479, 10.752, 2.682], [3.266, 9.212, 0.607], [7.353, 0.597, 8.695], [9.313, 1.232, 6.849], [6.108, 3.206, 8.432], [4.422, 0.687, 7.846], [1.485, 6.1, 2.423], [0.388, 5.359, 5.78], [8.74, 3.345, 1.621], [3.576, 2.299, 5.295], [5.278, 10.692, 10.666], [5.568, 8.778, 8.277], [10.381, 6.679, 8.168], [0.533, 2.547, 0.67], [7.738, 6.421, 7.911], [8.509, 2.998, 9.568], [1.486, 0.801, 8.621], [0.993, 2.376, 6.038], [8.443, 8.529, 9.619], [6.603, 1.481, 6.325], [8.542, 7.36, 1.721], [6.417, 2.221, 0.855]], "Sn": [[7.93, 2.324, 7.729], [1.798, 1.902, 4.199], [7.245, 3.037, 2.913], [3.896, 9.49, 4.236], [5.07, 5.977, 1.58], [4.253, 7.577, 7.216], [1.605, 2.492, 9.744], [0.833, 9.696, 3.789], [5.285, 9.326, 1.378], [4.708, 2.51, 7.043], [1.934, 7.811, 1.229], [8.753, 5.387, 1.409], [3.495, 5.272, 9.578], [0.385, 0.507, 6.986], [9.195, 8.97, 0.665], [6.144, 10.457, 7.348], [1.086, 4.264, 1.637], [9.411, 7.513, 3.639], [1.62, 4.305, 6.94], [1.114, 7.88, 8.574], [6.728, 3.7, 10.289], [4.217, 3.971, 4.298]]}}, "structure_relaxed_by_dft": {"cubic_cell_side_angstrom": 10.748, "positions_angstrom": {"In": [[3.469, 10.436, 9.55], [7.357, 0.53, 10.694], [4.276, 1.749, 1.533], [8.409, 0.236, 5.061], [1.906, 6.554, 4.497], [7.06, 5.314, 6.222], [8.98, 8.026, 7.353], [6.695, 7.287, 9.439], [9.968, 1.56, 1.939], [9.5, 4.929, 8.952], [6.682, 8.249, 4.802], [9.763, 4.165, 4.865]], "O": [[5.385, 4.053, 5.945], [9.693, 5.56, 3.209], [7.303, 9.716, 1.294], [8.32, 9.203, 3.841], [2.344, 10.658, 4.856], [2.784, 3.065, 2.741], [3.319, 6.499, 0.467], [5.321, 2.74, 3.151], [10.442, 5.223, 0.36], [8.332, 1.386, 3.351], [5.609, 6.853, 5.91], [2.89, 8.737, 8.364], [4.971, 4.514, 0.1], [6.79, 5.029, 2.119], [0.622, 8.164, 10.491], [2.298, 6.123, 8.077], [8.326, 6.892, 5.277], [0.278, 7.951, 4.726], [10.515, 0.006, 5.086], [9.453, 0.203, 0.411], [2.405, 8.508, 3.117], [2.838, 4.92, 5.432], [3.18, 3.514, 8.14], [7.752, 9.493, 6.48], [2.253, 4.179, 10.664], [4.934, 6.199, 8.59], [3.106, 7.982, 5.588], [7.747, 5.433, 10.328], [4.15, 5.652, 3.266], [0.275, 3.2, 3.392], [0.051, 9.291, 7.535], [10.659, 8.737, 2.178], [8.709, 4.054, 7.013], [5.819, 7.499, 0.564], [7.755, 3.936, 4.592], [5.341, 9.771, 5.531], [0.468, 3.665, 8.482], [5.231, 8.237, 3.148], [0.974, 0.657, 2.748], [3.129, 1.523, 10.576], [4.474, 10.736, 2.687], [3.265, 9.197, 0.605], [7.332, 0.587, 8.677], [9.301, 1.227, 6.843], [6.092, 3.206, 8.416], [4.406, 0.679, 7.828], [1.49, 6.096, 2.421], [0.38, 5.361, 5.777], [8.724, 3.345, 1.612], [3.57, 2.283, 5.28], [5.273, 10.696, 10.651], [5.544, 8.754, 8.263], [10.374, 6.661, 8.155], [0.513, 2.547, 0.666], [7.737, 6.407, 7.891], [8.494, 2.973, 9.561], [1.466, 0.801, 8.608], [0.993, 2.376, 6.023], [8.443, 8.509, 9.597], [6.591, 1.473, 6.305], [8.529, 7.348, 1.716], [6.407, 2.222, 0.861]], "Sn": [[7.916, 2.315, 7.717], [1.8, 1.896, 4.185], [7.229, 3.041, 2.904], [3.885, 9.468, 4.229], [5.063, 5.987, 1.589], [4.228, 7.538, 7.214], [1.588, 2.486, 9.732], [0.827, 9.679, 3.784], [5.287, 9.318, 1.373], [4.693, 2.503, 7.03], [1.933, 7.802, 1.228], [8.744, 5.381, 1.409], [3.496, 5.251, 9.565], [0.389, 0.507, 6.958], [9.185, 8.956, 0.658], [6.126, 10.427, 7.333], [1.087, 4.26, 1.64], [9.395, 7.497, 3.632], [1.613, 4.301, 6.932], [1.112, 7.87, 8.561], [6.716, 3.692, 10.272], [4.207, 3.964, 4.29]]}}, "run_times": ["melt and quench on the learned potential PET-MAD-S 1.6, 2 runs (104 atoms): 8,827 to 8,857 s each on 4 vCPUs (AMD EPYC).", "r²SCAN response to a field in our DFT code, 4 runs (96 to 104 atoms): 28 to 30 s each on one H100."]}